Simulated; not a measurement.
{"film": "amorphous In–Ga oxide (In:Ga = 1:1)", "defect": "one F in place of an O", "series": "F atoms in place of O in amorphous In–Ga oxide (In:Ga = 1:1), from site to site", "method": "Plane-wave PAW DFT in our DFT code, at the one k-point (¼, ¼, ¼) and at the film's own fixed lattice. r²SCAN found the structures, with the middle of a smooth cutoff at 330 eV in the searches and then at 540 eV. HSE06, DD-PBE0 and HISS are single points at those structures, at 510 eV. DD-PBE0 has 1/ε∞ = 0.275 of exact exchange, by the film's calculated ε∞, and HISS is a double range-separated hybrid. An even number of electrons was relaxed without spin, and then tested for a lower magnetic state in r²SCAN, but not in the hybrids. \"HSE06, relaxed\" is no single point, but has each structure converged again in HSE06. At each charge DFT relaxed starting structures about the site. Where a first round of those gave a form of the wanted sort, with an even number of electrons, a learned potential proposed more. The lowest form of that sort was taken, which needn't be the lowest in the cell. Where hops were searched, it then settled, step by step, into any lower minimum that it reaches with its charge kept, either over less than 0.2 eV or, if that minimum is no hop away, by a way no higher than its lowest hop. The film wasn't annealed about it. At +1 it's the ion F⁻ at the chosen O's site, or within 2.5 Å of it. At −1, r²SCAN searched for a form that traps two further electrons on metals, of which one lies within 4.2 Å of that site or of the ion. Where there is none, or the level (+1/−1) lies over the conduction edge, it's a shallow donor as far as this search shows, and any such trap is at most metastable. Its starts had the ion at or beside its site, so that form and level are for an ion that has had no time to diffuse away. Parting into a neutral vacancy and a distant ion is often lower, and is estimated apart, where both were calculated. That adds the vacancy's formation energy to that of the added ion that is its cell's lowest in r²SCAN, with no interaction or barrier. Charge 0 wasn't searched, since all three traps of one electron that we tested gave it to the band in a larger cell. A formation energy has the Fermi level at the same method's conduction edge, counts F from ½F₂ and O from ½O₂ at rest, and has Kumagai and Oba's correction for a charge's images. A level (q/q′) is the Fermi level at which those charges' lowest forms tie. Unless they say otherwise, levels are counted from the same method's conduction edge in the perfect cell, with its atoms at rest, so a positive one is in the band. The valence edge is that cell's highest filled level, and a level under it means that the holes would rather be in the band. Two charges' forms may lie at different places, and what is calculated from both then includes the energy of that move. The edges are from a 2×2×2 mesh through Γ. Electrons that spread over more than a quarter of the atoms are the band's, and give no value. Atoms' charges and spins, lengths and harmonic wavenumbers are r²SCAN's, the last with all but the defect's own atoms held. A free energy adds the ideal gases, those atoms' modes and an O₂'s spin states, less the chosen O's three modes for each O of the film that those atoms include or replace, and no other change in the film's vibrations or edges. To see whether the glass itself had relaxed, each of r²SCAN's forms was undone and relaxed, which can miss a gain. A form one hop away wasn't, and may include one. It's the end of a hop that was recorded, and others may end lower. In, Ga and Zn count as bonded to O, F or N within 2.65, 2.35 and 2.5 Å, and to Cl within 0.35 more. Two anions are bonded within 2.1 Å, or 2.3 with Cl. A metal's count of O leaves out an added O₂. Its bond to O is broken or made if it passes that length by 0.15 Å on both sides. Coordinates are in Å from the middle of the defect's anions, or from the O that has most of a lone hole, as are a form's distances to the chosen site and to other forms. The film's change leaves out any atom that is added or taken out, with its bonds.", "film's_making": "The film is modelled by 8 cubic, periodic and stoichiometric cells of 180 atoms, with no surface and no hydrogen of their own. A learned potential cooled each from a melt, at 10 K/ps from 1,900 to 700 K, at no pressure. r²SCAN relaxed the cells to zero pressure, though a cube keeps a shear stress of about 1 GPa, and aged them: it put a vacancy (neutral, and +2) or a proton at each O, or a hydride beside each metal atom, relaxed, undid that and relaxed again, and kept any form that was over 0.04 eV lower with no O–O or metal–metal bond. A wider search can still find lower ones. A sputtered or ALD film isn't made so, and its structure may differ.", "known_errors": "At 30 sites of ten such defects in three compositions, r²SCAN's search was repeated with up to twice the starts and other random shakes. Of their 55 forms, 51 kept their energy within 0.05 eV. The other four differed by 0.3 to 0.5 eV (20 to 35% of r²SCAN's mean gap), two each way, so a search can miss a lower form. The two that fell were among the five traps beside F or Cl, so the level (+1/−1) may well be too high, there by 0.15 eV. In cells four times as large, relaxed again in r²SCAN at the lower cutoff and with no new search, 55 formation energies moved by 0.13 eV, and 39 levels by 0.12 (root mean squares; both about 9% of that gap). Those of charged added O, of two holes and of two trapped electrons moved by up to 0.5. At the same structures, 16 r²SCAN levels differed in VASP by 0.04 eV, and 47 formation energies by 0.08 (root mean squares; 3 and 6% of that gap). From each method's conduction edge, 27 two-electron levels of added O, and of N, F or Cl in an O's place, lay on average 0.60 eV higher in r²SCAN than in the RPA with G₀W₀'s edge, and 0.42 higher in HSE06 (20 and 14% of G₀W₀'s gap). DD-PBE0's and HISS's differed from the RPA's by 2 and 4% of it (root mean squares).", "lab_check": "No energy or level of this defect in an amorphous film was compared with a measurement, so those and their trends with composition are unchecked. In crystals, the enthalpies of making ZnF₂ and GaF₃ from their metals' oxides and F₂, with O₂ given off, were compared with measured ones, at 298 K and with r²SCAN's harmonic modes. HSE06's were 2.5% off (0.05 eV for each F; a root mean square), within our bar of 0.2 eV, r²SCAN's and DD-PBE0's 3%, and HISS's 6%. In crystalline In₂O₃ and ZnO, r²SCAN's search found no form that traps further electrons. That agrees with measured films of In₂O₃ and (Mg,Zn)O, in which F is a shallow donor, though most of their F gives no carrier. HSE06's gap of amorphous InGaZnO₄ is 21% under measured ones, and DD-PBE0's and HISS's are 8 to 9% over.", "cell": {"atoms": "In36 Ga36 O108", "side_Å": 13.23, "film's_density_g/cm³": 6.02}, "site": "cell 6, site 76 (InGa2), an O that was chosen at random, apart from its cell's others", "that_O_in_the_perfect_film": {"its_metals_(and_how_many_O_each_has)": "Ga at 1.88 Å (5 O), Ga at 1.93 Å (5 O), In at 2.17 Å (5 O)", "Bader_charge_e": -1.31, "electron's_potential_energy_over_the_mean_at_O_eV": 0.34, "atoms_within_3.5_Å_of_it_xyz": "O 0.00 0.00 0.00; Ga -0.52 1.14 1.41; Ga 0.44 1.29 -1.36; In -1.20 -1.38 -1.15; O 0.04 2.50 0.04; O -0.47 0.00 -2.59; O -0.50 -2.66 0.36; O -0.31 -0.40 2.75; Ga 0.20 -2.05 2.02; O 3.19 0.22 0.07; O -2.31 1.21 1.93; O -3.13 -0.96 -0.46; O 1.92 1.20 -2.44; O 0.55 2.24 2.50; O -2.55 1.79 -1.49"}, "cell's_gap_eV": {"r²SCAN": 1.8, "HSE06": 2.84, "DD-PBE0": 3.78, "HISS": 3.79, "HSE06, relaxed": 2.9}, "calculated_static_permittivity_in_the_correction": 12.9, "charges": [{"charge": "+1", "starting_structures": "26", "it_is": "a fluoride ion", "its_anions": [{"atom": "F", "its_metals_(and_how_many_O_each_has)": "Ga at 1.90 Å (4 O), In at 2.25 Å (4 O)", "Bader_charge_e": -0.8}], "from_the_chosen_site_Å": 0.55, "film's_change": {"furthest_move": "Ga by 1.36 Å", "move_over_0.5_Å": "1 Ga and 1 O", "bonds_broken": "1 Ga–O", "bonds_made": "1 In–O and 2 Ga–O"}, "atoms_within_3.5_Å_xyz": "F 0.00 0.00 0.00; Ga -0.32 1.46 1.18; In -0.92 -1.21 -1.66; O 0.25 2.55 -0.32; O 0.02 0.13 2.65; Ga 0.77 1.88 -1.93; O -0.16 0.43 -2.78; O 0.18 -2.72 -0.86; O -2.79 -0.65 -0.86; O -2.12 1.47 1.61; Ga 1.10 -1.38 2.77; O 3.35 0.59 -0.29; O 2.34 -1.93 1.58", "its_own_atoms'_wavenumbers_cm⁻¹": [434, 238, 172], "formation_energy_eV": {"r²SCAN": -1.29, "HSE06": -1.15, "DD-PBE0": -0.77, "HISS": -0.87, "HSE06, relaxed": -1.09}, "of_which_the_images'_correction_in_r²SCAN_eV": 0.11, "to_add_for_a_free_energy_eV": {"against": "1 bar of F₂ and 0.2 bar of O₂", "100 °C": -0.07}}, {"charge": "−1", "starting_structures": "48, of which 38 shared their charge with a band, or had no bond to hold it", "it_is": "a fluoride ion, with two electrons trapped near it", "its_anions": [{"atom": "F", "its_metals_(and_how_many_O_each_has)": "Ga at 1.98 Å (4 O), In at 2.27 Å (5 O)", "Bader_charge_e": -0.82}], "trapped_electrons": {"of_the_highest_filled_level": "Ga with 3 O has 21% (and gains 0.61 e), Ga with 3 O has 18% (and gains 0.57 e)", "closest_of_those_metals": "Ga–Ga at 2.46 Å, against 4.33 in the perfect film"}, "from_the_chosen_site_Å": 1.27, "film's_change": {"furthest_move": "Ga by 1.38 Å", "move_over_0.5_Å": "4 Ga and 5 O", "bonds_broken": "1 In–O and 4 Ga–O", "bonds_made": "1 In–O and 3 Ga–O"}, "atoms_within_3.5_Å_xyz": "F 0.00 0.00 0.00; Ga 0.40 1.59 1.11; In -0.28 -1.38 -1.77; Ga 1.80 1.03 -1.48; O 0.98 0.32 2.43; O 1.03 2.43 -0.47; O -2.23 -0.60 -1.37; O -1.36 1.64 1.65; O 0.62 0.29 -2.81; O 1.19 -2.60 -0.91; O -1.90 -1.90 1.60; In -1.70 -0.12 2.68; Ga 3.15 -0.67 -0.32; Ga -2.74 1.13 -1.31; Ga -2.81 -1.87 -0.10; O -1.58 2.31 -2.06; Ga 1.98 -1.23 2.59", "its_own_atoms'_wavenumbers_cm⁻¹": [378, 217, 198], "trapped_electrons'_Kohn–Sham_level_from_the_conduction_edge_eV": {"r²SCAN": -0.73, "HSE06": -1.4, "DD-PBE0": -2.28, "HISS": -2.07, "HSE06, relaxed": -1.42}, "formation_energy_eV": {"r²SCAN": 1.32, "HSE06": 1.13, "DD-PBE0": 0.73, "HISS": 0.8, "HSE06, relaxed": 1.09}, "of_which_the_images'_correction_in_r²SCAN_eV": 0.07, "to_add_for_a_free_energy_eV": {"against": "1 bar of F₂ and 0.2 bar of O₂"}}], "between_the_charges'_forms_in_r²SCAN_Å": {"+1 and −1": 0.9}, "levels_from_the_conduction_edge_eV": {"(+1/−1)": {"r²SCAN": 1.31, "HSE06": 1.14, "DD-PBE0": 0.75, "HISS": 0.83, "HSE06, relaxed": 1.09}}, "stablest_of_these_charges_at_the_conduction_edge,_before_any_hop": {"r²SCAN": "+1", "HSE06": "+1", "DD-PBE0": "+1", "HISS": "+1", "HSE06, relaxed": "+1"}, "those_methods_agree_on_it": true, "formation_energy_of_this_site's_bare_vacancy,_before_any_settling_elsewhere,_by_charge_eV": {"+2": {"r²SCAN": 2.88, "HSE06": 3.11, "DD-PBE0": 3.95, "HISS": 4.17, "HSE06, relaxed": 3.18}, "0": {"r²SCAN": 4.02, "HSE06": 3.83, "DD-PBE0": 3.89, "HISS": 4.27, "HSE06, relaxed": 3.82}}, "energy_of_filling_it_from_½F₂,_with_electrons_at_the_conduction_edge_eV": {"from charge 0 to +1": {"r²SCAN": -5.31, "HSE06": -4.98, "DD-PBE0": -4.66, "HISS": -5.13, "HSE06, relaxed": -4.91}, "from charge +2 to +1": {"r²SCAN": -4.17, "HSE06": -4.26, "DD-PBE0": -4.72, "HISS": -5.04, "HSE06, relaxed": -4.28}}, "if_it_parts_into_that_vacancy_and_a_distant_ion": {"added_ions_compared_in_this_cell": 2, "formation_energy_of_the_lowest_at_−1_eV": {"r²SCAN": -3.3, "HSE06": -3.24, "DD-PBE0": -3.7, "HISS": -3.97, "HSE06, relaxed": -3.27}, "its_sum_with_the_neutral_vacancy's_eV": {"r²SCAN": 0.71, "HSE06": 0.59, "DD-PBE0": 0.19, "HISS": 0.3, "HSE06, relaxed": 0.55}, "that_sum_over_the_searched_form_at_−1_eV": {"r²SCAN": -0.61, "HSE06": -0.54, "DD-PBE0": -0.54, "HISS": -0.5, "HSE06, relaxed": -0.54}, "level_(+1/−1)_with_that_sum,_from_the_conduction_edge_eV": {"r²SCAN": 1.0, "HSE06": 0.87, "DD-PBE0": 0.48, "HISS": 0.58, "HSE06, relaxed": 0.82}}, "notes": ["At charge +1, the film doesn't go back once the defect is undone, but in r²SCAN stays 0.27 eV over where it began.", "At charge −1, the film doesn't go back once the defect is undone, but in r²SCAN stays 0.42 eV over where it began.", "In r²SCAN, HSE06, DD-PBE0, HISS and relaxed HSE06 it's a shallow donor here, unless the ion can leave its site behind, and this form at −1 is at most metastable."], "note_on_the_runs": "A run of rough relaxations has up to four, with the time of all and the steps of the longest.", "run_times": ["rough r²SCAN relaxations of a search, in our DFT code, 36 runs (180 atoms): 180 to 3,243 s each on 4 vCPUs (AMD EPYC, Intel Xeon).", "relaxations with a learned potential, and not DFT (180 atoms): 7 s on one shared H100.", "r²SCAN relaxation and single point, in our DFT code, 5 runs (180 atoms): 225 to 306 s each on 8 vCPUs (AMD EPYC, Intel Xeon).", "single points in HSE06, DD-PBE0, HISS, with the search for lower states, in our DFT code, 2 runs (180 atoms): 50 to 55 s each on one H100.", "HSE06 relaxation and single point, in our DFT code, 2 runs (180 atoms): 30 to 31 s each on one H100.", "r²SCAN force constants by finite differences, in our DFT code, 3 runs (180 atoms): 241 to 306 s each on 8 vCPUs (AMD EPYC).", "the molecule F₂ in each method, with its modes, in our DFT code (2 atoms): 213 s on 8 vCPUs (Intel Xeon).", "the molecule O₂ in each method, in our DFT code (2 atoms): 256 s on 8 vCPUs (AMD EPYC).", "rough r²SCAN relaxations of a search, in our DFT code (180 atoms): 53 s on 8 vCPUs (AMD EPYC).", "single points in HSE06, DD-PBE0, HISS, with the search for lower states, in our DFT code (180 atoms): 57 s on one H200.", "HSE06 relaxation and single point, in our DFT code (180 atoms): 28 s on one H200.", "single points in r²SCAN, HSE06, DD-PBE0, HISS, with the search for lower states, in our DFT code (180 atoms): 139 s on one H200.", "single points in HSE06, with the search for lower states, in our DFT code (180 atoms): 39 s on one H200."]}